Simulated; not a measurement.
{"formula": "In7Sn5", "space_group": "Pmm2", "property": "plasma frequency and Fermi velocity", "method": {"name": "r²SCAN", "program": "The DFT code and BoltzTraP2 26.3.1", "known_error": "In our tests on 28 metals, its plasma frequencies missed the measured ones by 13% in the median and were mostly too high, most of all in the magnets Fe and FeSn, at 1.7 and 2.6 times the measured."}, "notes": ["BoltzTraP2 interpolated the bands from 14924 irreducible k-points. The sums over the Fermi surface are at 300 K, without spin–orbit coupling. The plasma frequency is Drude's, unscreened. All electrons are taken to have one mean free path λ, which isn't calculated. Correlations that make electrons heavier are left out.", "The remaining notes are on the crystal's structure and ground state.", "r²SCAN puts grey tin, the reference for Sn, about 0.1 eV per atom too far below white tin, the metal (against the real difference in Mehl et al., arXiv:2010.07168). So a metal's formation energy can be about 0.1 eV too high for each Sn atom, as our fit to measured intermetallics also finds, with a wide scatter. That changes its energy above the hull only where elemental Sn is a competing phase."], "values": {"plasma_frequency_eV": 7.55, "rms_fermi_velocity_1e5_m_per_s": 11.2, "resistivity_times_mean_free_path_1e-16_ohm_m2": 10.3, "lowest_plasma_frequency_eV": 7.2, "highest_plasma_frequency_eV": 7.76, "resistivity_times_mean_free_path_along_best_axis_1e-16_ohm_m2": 9.68, "resistivity_times_mean_free_path_along_worst_axis_1e-16_ohm_m2": 11.4}, "structure": {"cell": {"a": 3.186, "b": 9.627, "c": 10.521}, "sites": [["In", "1a", 0, 0, 0], ["In", "1a", 0, 0, 0.5], ["In", "1d", 0.5, 0.5, 0.2553], ["In", "2g", 0, 0.3334, 0.5043], ["In", "2h", 0.5, 0.1675, 0.7496], ["Sn", "1d", 0.5, 0.5, 0.7566], ["Sn", "2g", 0, 0.3325, 1.0025], ["Sn", "2h", 0.5, 0.1668, 0.254]], "relaxed_in": "r²SCAN", "starting_structure": "a calculated one from the Alexandria database"}, "ground_state": {"method": "r²SCAN", "program": "dft", "energy_above_hull_meV_per_atom": 109, "magnetic_order": "none"}, "notes_on_the_results": {"notes": ["The plasma frequency is 7.76 eV along b, 7.68 along a and 7.20 along c, with a root mean square of 7.55. On their own k-mesh, these sums have 0.46 states per eV and atom at the Fermi level.", "The resistivity times λ is 9.68 × 10⁻¹⁶ Ω m² along a, 10.0 along b and 11.4 along c, with a harmonic mean of 10.3."]}, "run_times": {"this_property": ["r²SCAN single point with band energies, 24 runs (12 atoms, 144 k-points): from 15 s (bands at 60 k-points) to 2.0 min (bands at 1,658 k-points) on 16 vCPUs (AMD EPYC), summing to 30 min.", "BoltzTraP2, band interpolation and Boltzmann transport, 5 runs (12 atoms, 10 bands): from 15 s (60 irreducible k-points) to 37 s (2,051 irreducible k-points) on 4 vCPUs (Intel Xeon), summing to 2.0 min.", "BoltzTraP2, band interpolation and Boltzmann transport, 2 runs (12 atoms, 10 bands): 2.0 min (5,510 irreducible k-points) and 17 min (14,924 irreducible k-points) on 32 vCPUs.", "Together these used 19 vCPU-hours."]}}